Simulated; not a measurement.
{"formula": "SbAs2P", "space_group": "P4mm", "property": "electric field gradients and quadrupole couplings", "method": {"name": "r²SCAN", "program": "dft", "known_error": "In our tests on 74 crystals, 83 quadrupole couplings of various elements lay typically 10% from the measured ones, and within 25% four times in five, though small ones can be far off."}, "notes": ["The gradients are for atoms at rest. Vzz is the tensor's principal value of largest size. A coupling is the size of eQVzz/h, for the isotope's tabulated quadrupole moment Q (Stone, IAEA, INDC(NDS)-0833, 2021). A site's number counts its element's sites in the structure's order.", "Spin–orbit coupling is left out, which can move the gradients at and beside Sb. In our tests it moved some heavy elements' by next to nothing, and Bi's in Bi₂Se₃ by over half."], "caution": "Some of these results are doubtful; see the notes after them.", "structure": {"cell": {"a": 3.928, "c": 5.739}, "sites": [["Sb", "1a", 0, 0, 0], ["As", "1a", 0, 0, 0.4613], ["As", "1b", 0.5, 0.5, 0.5196], ["P", "1b", 0.5, 0.5, 0.9273]], "relaxed_in": "r²SCAN", "starting_structure": "a calculated one from the Alexandria database"}, "values": {"sites": {"Sb": {"Vzz_1e21_V_per_m2": -8.14, "asymmetry": 0.0, "isotope": "121Sb", "quadrupole_coupling_size_MHz": 107, "highest_NQR_line_MHz": 32.1}, "As1": {"Vzz_1e21_V_per_m2": -0.5, "asymmetry": 0.0, "Vzz_axis": "along c (towards a neighbouring Sb)", "isotope": "75As", "quadrupole_coupling_size_MHz": 3.77, "highest_NQR_line_MHz": 1.88}, "As2": {"Vzz_1e21_V_per_m2": -0.62, "asymmetry": 0.0, "Vzz_axis": "along c (towards a neighbouring P)", "isotope": "75As", "quadrupole_coupling_size_MHz": 4.69, "highest_NQR_line_MHz": 2.34}, "P": {"Vzz_1e21_V_per_m2": 1.17, "asymmetry": 0.0}}}, "ground_state": {"method": "r²SCAN", "program": "dft", "energy_above_hull_meV_per_atom": 119, "magnetic_order": "none"}, "notes_on_the_results": {"notes": ["At As1, a coarser mesh of k-points changes the gradient by 10%.", "At As2, a coarser mesh of k-points changes the gradient by 11%.", "By Löwdin's projections, As1's p orbital along the axis of Vzz holds 1.10 electrons, and the two across it 1.11 each on average; As2's p orbital along the axis of Vzz holds 1.00 electrons, and the two across it 1.07 each on average. These counts move charge from anions to cations, so they compare only between sites with like neighbours, and to about 0.03 electron. In our tests an imbalance of under 0.2 electron followed the gradient poorly.", "At Sb and P, a coarser mesh of k-points may change the gradient by up to a quarter, or by 0.04 × 10²¹ V/m² where it is small."]}, "run_times": {"this_property": ["r²SCAN single point with electric field gradients (4 atoms, 11,200 k-points): 20 s on 16 vCPUs (Intel Xeon).", "r²SCAN single point with electric field gradients (4 atoms, 4,356 k-points): 27 s on 4 vCPUs (Intel Xeon).", "r²SCAN single point (4 atoms, 2,304 k-points): 23 s on 4 vCPUs (Intel Xeon).", "Together these used 8.7 vCPU-minutes."]}}